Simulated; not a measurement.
{"formula": "Bi2WO6", "space_group": "C2/m", "property": "spin–orbit splittings at the band edges", "method": {"name": "r²SCAN with spin–orbit coupling", "program": "dft", "known_error": "In our tests on 11 semiconductors with no atom heavier than tellurium, r²SCAN's split-off energies were typically 5% under the measured ones (in Carrier and Wei, arXiv:cond-mat/0403409), while its gaps are usually too narrow, and its spin splittings have had only one test against measurement (Sakano et al., arXiv:1205.3005)."}, "notes": ["The bands, and so the gap, were made self-consistent with spin–orbit coupling, with no atom moved.", "The crystal has an inversion, which with time reversal keeps every level twofold, so no band's spins are split.", "Coordinates of k are in the reciprocal axes of the conventional cell.", "The remaining notes are on the crystal's structure and ground state.", "A real form can lie above another if it is made at high pressure or temperature. DFT can also misrank two forms, as r²SCAN puts rutile above anatase, and hcp Co above bcc.", "With spin–orbit coupling a gap in r²SCAN is usually too narrow, so it needn't be nearer the real one than the gap without."], "caution": "The crystal's structure or ground state is in some doubt; see the notes after the results.", "values": {"r²SCAN_gap_without_the_coupling_eV": 2.4, "r²SCAN_gap_with_the_coupling_eV": 2.29, "valence_top_at": "near k = (0.01, 0.47, 0)", "conduction_bottom_at": "zone-boundary point k = (1, 0, 0)", "valence_spin_splitting_meV": 0, "valence_spin_splitting_coefficient_α_eV_Å": 0, "conduction_spin_splitting_meV": 0, "conduction_spin_splitting_coefficient_α_eV_Å": 0}, "structure": {"cell": {"a": 16.207, "b": 3.809, "c": 8.246, "beta": 102.11}, "sites": [["Bi", "4i", 0.167, 0, 0.0697], ["Bi", "4i", 0.1799, 0, 0.6035], ["W", "4i", 0.4967, 0, 0.2961], ["O", "4i", 0.0062, 0, 0.6852], ["O", "4i", 0.2318, 0, 0.3647], ["O", "4i", 0.2526, 0, 0.8819], ["O", "4i", 0.3917, 0, 0.1614], ["O", "4i", 0.422, 0, 0.4898], ["O", "4i", 0.4288, 0, 0.8328]], "relaxed_in": "r²SCAN", "starting_structure": "a calculated one from the Materials Project"}, "ground_state": {"method": "r²SCAN", "program": "dft", "energy_above_hull_meV_per_atom": 22, "magnetic_order": "none"}, "notes_on_the_results": {"notes": ["Without the coupling, neither edge is a threefold level that lies clear of the other bands, so no split-off energy is given.", "The remaining notes are on the crystal's structure and ground state.", "The crystal lies 22 meV per atom above another structure of this formula, a measured one (COD 2108252) in space group Pca2_1.", "Without spin–orbit coupling, a wide gap in r²SCAN of an oxide of Bi is typically within about 10% of the measured edge of absorption."]}, "run_times": {"this_property": ["r²SCAN+SOC single point with band energies (18 atoms, 36 k-points, with a search for the band edges): 11 min on 16 vCPUs (AMD EPYC)."]}}